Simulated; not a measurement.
{"series": "decomposition of an adsorbed fragment, as the reaction changes (crystal: Ge; face: (001)-2×1; cover of the other sites: none; site: the two atoms of one dimer; other atom's group: Cl)", "what_changes": "the reaction", "about": "These values are gathered from the members' own records, and the series may have further members that aren't given here. A pair of members is compared in the methods that have both. The methods disagree on it if two put it in opposite orders, each by more than any stated margin, and it's otherwise too close to tell if one is within that margin. Signs are counted likewise. A percentage is null where the mean size is within the margin. Agreement between methods doesn't show that they're right.", "quantities": [{"quantity": "the barrier from the lowest earlier minimum on the surface to the saddle, in eV", "methods_and_checks": ["Plane-wave PAW DFT on slabs in the DFT code, with no zero-point terms. A learned potential proposed the structures, r²SCAN+rVV10 converged them, and any other method is a single point on those. This sort of step missed our check against measurements. Against a barrier that we estimated from the measured lifetime of SiH₃ on Si(001) and an assumed prefactor, with zero-point terms added and the lowest of our mechanisms, r²SCAN+rVV10 was 0.34 eV too low (36% of its size). On the same structures the error was 0.34 eV (37%) in HSE06-D3(BJ), 0.53 eV (56%) in rev-vdW-DF2, 0.40 eV (43%) in RPBE. RPBE has no dispersion term, so can put a state that dispersion binds, as it does a large adsorbed molecule, far too high. The methods' agreement is therefore also counted without it."], "members": [{"member": "BCl₂* → BCl* + Cl*, at the two atoms of one dimer (Ge–BCl₂ and Ge–Cl)", "r²SCAN+rVV10": 1.23, "HSE06-D3(BJ)": 1.37, "rev-vdW-DF2": 1.19, "RPBE": 1.27}, {"member": "GaCl₂* → GaCl* + Cl*, at the two atoms of one dimer (Ge–GaCl₂ and Ge–Cl)", "note": "No saddle was found, and the barrier is unknown."}, {"member": "GeCl₃* → GeCl₂* + Cl*, at the two atoms of one dimer (Ge–GeCl₃ and Ge–Cl)", "note": "Its own record lists a doubt.", "r²SCAN+rVV10": 0.89, "HSE06-D3(BJ)": 1.05, "rev-vdW-DF2": 0.67, "RPBE": 0.74}, {"member": "SiCl₃* → SiCl₂* + Cl*, at the two atoms of one dimer (Ge–SiCl₃ and Ge–Cl)", "note": "Its own record lists a doubt. Its saddle is very loose, or another motion's.", "r²SCAN+rVV10": 1.21, "HSE06-D3(BJ)": 1.26, "rev-vdW-DF2": 1.06, "RPBE": 1.16}, {"member": "SiH₂Cl* → SiHCl* + H*, at the two atoms of one dimer (Ge–SiH₂Cl and Ge–Cl)", "note": "Its own record lists a doubt.", "r²SCAN+rVV10": 1.32, "HSE06-D3(BJ)": 1.44, "rev-vdW-DF2": 1.16, "RPBE": 1.28}, {"member": "SiH₂Cl* → SiH₂* + Cl*, at the two atoms of one dimer (Ge–SiH₂Cl and Ge–Cl)", "note": "Its own record lists a doubt.", "r²SCAN+rVV10": 1.39, "HSE06-D3(BJ)": 1.57, "rev-vdW-DF2": 1.18, "RPBE": 1.45}, {"member": "SnCl₃* → SnCl₂* + Cl*, at the two atoms of one dimer (Ge–SnCl₃ and Ge–Cl)", "note": "Its value was withheld."}], "agreement": {"margin": 0.03, "all methods but RPBE": {"on_each_member's_sign": {"agree": 5, "disagree": 0}, "on_each_pair's_order": {"agree": 6, "disagree": 0, "too_close_to_tell": 4}}, "all methods": {"on_each_member's_sign": {"agree": 5, "disagree": 0}, "on_each_pair's_order": {"agree": 6, "disagree": 0, "too_close_to_tell": 4}}, "HSE06-D3(BJ) against r²SCAN+rVV10": {"on_each_member's_sign": {"agree": 5, "disagree": 0}, "on_each_pair's_order": {"agree": 9, "disagree": 0, "too_close_to_tell": 1}, "mean_difference": 0.13, "mean_absolute_difference_as_percent_of_the_mean_size": 10.8, "mean_absolute_difference_in_changes_between_members_as_percent_of_their_mean_size": 27.0}, "rev-vdW-DF2 against r²SCAN+rVV10": {"on_each_member's_sign": {"agree": 5, "disagree": 0}, "on_each_pair's_order": {"agree": 6, "disagree": 0, "too_close_to_tell": 4}, "mean_difference": -0.156, "mean_absolute_difference_as_percent_of_the_mean_size": 12.9, "mean_absolute_difference_in_changes_between_members_as_percent_of_their_mean_size": 37.8}, "RPBE against r²SCAN+rVV10": {"on_each_member's_sign": {"agree": 5, "disagree": 0}, "on_each_pair's_order": {"agree": 8, "disagree": 0, "too_close_to_tell": 2}, "mean_difference": -0.028, "mean_absolute_difference_as_percent_of_the_mean_size": 5.6, "mean_absolute_difference_in_changes_between_members_as_percent_of_their_mean_size": 45.9}}}, {"quantity": "the largest rise on the whole way from the reactants to the products, any desorption included, in eV", "methods_and_checks": ["Plane-wave PAW DFT on slabs in the DFT code, with no zero-point terms. A learned potential proposed the structures, r²SCAN+rVV10 converged them, and any other method is a single point on those. This sort of step missed our check against measurements. Against a barrier that we estimated from the measured lifetime of SiH₃ on Si(001) and an assumed prefactor, with zero-point terms added and the lowest of our mechanisms, r²SCAN+rVV10 was 0.34 eV too low (36% of its size). On the same structures the error was 0.34 eV (37%) in HSE06-D3(BJ), 0.53 eV (56%) in rev-vdW-DF2, 0.40 eV (43%) in RPBE. RPBE has no dispersion term, so can put a state that dispersion binds, as it does a large adsorbed molecule, far too high. The methods' agreement is therefore also counted without it."], "members": [{"member": "BCl₂* → BCl* + Cl*, at the two atoms of one dimer (Ge–BCl₂ and Ge–Cl)", "r²SCAN+rVV10": 1.23, "HSE06-D3(BJ)": 1.37, "rev-vdW-DF2": 1.19, "RPBE": 1.27}, {"member": "GaCl₂* → GaCl* + Cl*, at the two atoms of one dimer (Ge–GaCl₂ and Ge–Cl)", "note": "No saddle was found, and the barrier is unknown."}, {"member": "GeCl₃* → GeCl₂* + Cl*, at the two atoms of one dimer (Ge–GeCl₃ and Ge–Cl)", "note": "Its own record lists a doubt.", "r²SCAN+rVV10": 0.89, "HSE06-D3(BJ)": 1.05, "rev-vdW-DF2": 0.67, "RPBE": 0.74}, {"member": "SiCl₃* → SiCl₂* + Cl*, at the two atoms of one dimer (Ge–SiCl₃ and Ge–Cl)", "note": "Its own record lists a doubt. Its saddle is very loose, or another motion's.", "r²SCAN+rVV10": 1.21, "HSE06-D3(BJ)": 1.26, "rev-vdW-DF2": 1.06, "RPBE": 1.16}, {"member": "SiH₂Cl* → SiHCl* + H*, at the two atoms of one dimer (Ge–SiH₂Cl and Ge–Cl)", "note": "Its own record lists a doubt.", "r²SCAN+rVV10": 1.32, "HSE06-D3(BJ)": 1.44, "rev-vdW-DF2": 1.16, "RPBE": 1.28}, {"member": "SiH₂Cl* → SiH₂* + Cl*, at the two atoms of one dimer (Ge–SiH₂Cl and Ge–Cl)", "note": "Its own record lists a doubt.", "r²SCAN+rVV10": 1.39, "HSE06-D3(BJ)": 1.57, "rev-vdW-DF2": 1.18, "RPBE": 1.45}, {"member": "SnCl₃* → SnCl₂* + Cl*, at the two atoms of one dimer (Ge–SnCl₃ and Ge–Cl)", "note": "Its value was withheld."}], "agreement": {"margin": 0.03, "all methods but RPBE": {"on_each_member's_sign": {"agree": 5, "disagree": 0}, "on_each_pair's_order": {"agree": 6, "disagree": 0, "too_close_to_tell": 4}}, "all methods": {"on_each_member's_sign": {"agree": 5, "disagree": 0}, "on_each_pair's_order": {"agree": 6, "disagree": 0, "too_close_to_tell": 4}}, "HSE06-D3(BJ) against r²SCAN+rVV10": {"on_each_member's_sign": {"agree": 5, "disagree": 0}, "on_each_pair's_order": {"agree": 9, "disagree": 0, "too_close_to_tell": 1}, "mean_difference": 0.13, "mean_absolute_difference_as_percent_of_the_mean_size": 10.8, "mean_absolute_difference_in_changes_between_members_as_percent_of_their_mean_size": 27.0}, "rev-vdW-DF2 against r²SCAN+rVV10": {"on_each_member's_sign": {"agree": 5, "disagree": 0}, "on_each_pair's_order": {"agree": 6, "disagree": 0, "too_close_to_tell": 4}, "mean_difference": -0.156, "mean_absolute_difference_as_percent_of_the_mean_size": 12.9, "mean_absolute_difference_in_changes_between_members_as_percent_of_their_mean_size": 37.8}, "RPBE against r²SCAN+rVV10": {"on_each_member's_sign": {"agree": 5, "disagree": 0}, "on_each_pair's_order": {"agree": 8, "disagree": 0, "too_close_to_tell": 2}, "mean_difference": -0.028, "mean_absolute_difference_as_percent_of_the_mean_size": 5.6, "mean_absolute_difference_in_changes_between_members_as_percent_of_their_mean_size": 45.9}}}, {"quantity": "the reaction energy, in eV", "methods_and_checks": ["Plane-wave PAW DFT on slabs in the DFT code, with no zero-point terms. A learned potential proposed the structures, r²SCAN+rVV10 converged them, and any other method is a single point on those. This sort of step missed our check against measurements. Against a barrier that we estimated from the measured lifetime of SiH₃ on Si(001) and an assumed prefactor, with zero-point terms added and the lowest of our mechanisms, r²SCAN+rVV10 was 0.34 eV too low (36% of its size). On the same structures the error was 0.34 eV (37%) in HSE06-D3(BJ), 0.53 eV (56%) in rev-vdW-DF2, 0.40 eV (43%) in RPBE. RPBE has no dispersion term, so can put a state that dispersion binds, as it does a large adsorbed molecule, far too high. The methods' agreement is therefore also counted without it."], "members": [{"member": "BCl₂* → BCl* + Cl*, at the two atoms of one dimer (Ge–BCl₂ and Ge–Cl)", "r²SCAN+rVV10": 0.31, "HSE06-D3(BJ)": 0.39, "rev-vdW-DF2": 0.42, "RPBE": 0.58}, {"member": "GaCl₂* → GaCl* + Cl*, at the two atoms of one dimer (Ge–GaCl₂ and Ge–Cl)", "note": "Its own record lists a doubt.", "r²SCAN+rVV10": -0.28, "HSE06-D3(BJ)": -0.24, "rev-vdW-DF2": -0.15, "RPBE": -0.17}, {"member": "GeCl₃* → GeCl₂* + Cl*, at the two atoms of one dimer (Ge–GeCl₃ and Ge–Cl)", "note": "Its own record lists a doubt.", "r²SCAN+rVV10": -0.49, "HSE06-D3(BJ)": -0.42, "rev-vdW-DF2": -0.38, "RPBE": -0.35}, {"member": "SiCl₃* → SiCl₂* + Cl*, at the two atoms of one dimer (Ge–SiCl₃ and Ge–Cl)", "note": "Its own record lists a doubt.", "r²SCAN+rVV10": 0.02, "HSE06-D3(BJ)": 0.06, "rev-vdW-DF2": 0.11, "RPBE": 0.16}, {"member": "SiH₂Cl* → SiHCl* + H*, at the two atoms of one dimer (Ge–SiH₂Cl and Ge–Cl)", "note": "Its own record lists a doubt.", "r²SCAN+rVV10": -0.22, "HSE06-D3(BJ)": -0.14, "rev-vdW-DF2": -0.03, "RPBE": -0.07}, {"member": "SiH₂Cl* → SiH₂* + Cl*, at the two atoms of one dimer (Ge–SiH₂Cl and Ge–Cl)", "note": "Its own record lists a doubt.", "r²SCAN+rVV10": 0.02, "HSE06-D3(BJ)": 0.08, "rev-vdW-DF2": 0.14, "RPBE": 0.15}, {"member": "SnCl₃* → SnCl₂* + Cl*, at the two atoms of one dimer (Ge–SnCl₃ and Ge–Cl)", "note": "Its value was withheld."}], "agreement": {"margin": 0.03, "all methods but RPBE": {"on_each_member's_sign": {"agree": 3, "disagree": 0, "too_close_to_tell": 3}, "on_each_pair's_order": {"agree": 14, "disagree": 0, "too_close_to_tell": 1}}, "all methods": {"on_each_member's_sign": {"agree": 3, "disagree": 0, "too_close_to_tell": 3}, "on_each_pair's_order": {"agree": 14, "disagree": 0, "too_close_to_tell": 1}}, "HSE06-D3(BJ) against r²SCAN+rVV10": {"on_each_member's_sign": {"agree": 4, "disagree": 0, "too_close_to_tell": 2}, "on_each_pair's_order": {"agree": 14, "disagree": 0, "too_close_to_tell": 1}, "mean_difference": 0.0617, "mean_absolute_difference_as_percent_of_the_mean_size": 27.6, "mean_absolute_difference_in_changes_between_members_as_percent_of_their_mean_size": 6.4}, "rev-vdW-DF2 against r²SCAN+rVV10": {"on_each_member's_sign": {"agree": 3, "disagree": 0, "too_close_to_tell": 3}, "on_each_pair's_order": {"agree": 14, "disagree": 0, "too_close_to_tell": 1}, "mean_difference": 0.125, "mean_absolute_difference_as_percent_of_the_mean_size": 56.0, "mean_absolute_difference_in_changes_between_members_as_percent_of_their_mean_size": 11.1}, "RPBE against r²SCAN+rVV10": {"on_each_member's_sign": {"agree": 4, "disagree": 0, "too_close_to_tell": 2}, "on_each_pair's_order": {"agree": 14, "disagree": 0, "too_close_to_tell": 1}, "mean_difference": 0.157, "mean_absolute_difference_as_percent_of_the_mean_size": 70.1, "mean_absolute_difference_in_changes_between_members_as_percent_of_their_mean_size": 16.7}}}]}